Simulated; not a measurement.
{"reaction": "Ti(CH2SiMe3)Cl3 → TiCl3 + CH2SiMe3", "what": "Loss of CH2SiMe3 from trichloro(trimethylsilylmethyl)titanium as a radical, in the gas", "ligands": {"CH2SiMe3": "trimethylsilylmethyl"}, "about": "Each species is calculated as one uncharged molecule in vacuum, in its lowest form found, whatever its form in a real solid, liquid or vapour. Molecules are chosen to fill series, and some have never been made.", "series": ["Loss of CH2SiMe3 from M(CH2SiMe3)Cl3 as a radical, in the gas", "Loss of X from TiCl3X as a radical, in the gas"], "method": {"program": "Our DFT code, in Gaussian basis sets, with all electrons and scalar relativity (X2C).", "structures": "Shapes, conformers and spins were searched with the learned potential OrbMol-v2. The lowest few of each spin were then relaxed in PBE0-D3(BJ), which also gave the harmonic vibrations. That used x2c-TZVPPall on C and H, and the energies' basis on other atoms.", "energies": "Single points on those structures, each with a search for lower electronic states, in x2c-TZVPPall (quadruple zeta from K on) with added diffuse functions, and with no counterpoise correction. Open shells are unrestricted, and so is a singlet where that lowers it. Each species has the spin that is lowest in ωB97M-V, which is the main method. ωB97M(2) is a double hybrid. Its second-order term can fail badly for a partly filled d shell, above all in the first row.", "CCSD(T)": "On restricted Hartree–Fock orbitals, in x2c-TZVPPall, plus MP2's change on going to x2c-QZVPPall with added diffuse functions. Hf to Hg instead have cc-pwCVTZ-PP and cc-pwCVQZ-PP, with core potentials. The valence is correlated, with any shells just under it, and the rest is frozen. It isn't extrapolated to a complete basis.", "ωB97M-V in PySCF": "A repeat in a second code, PySCF, on the same structures, in def2-TZVPPD, which has core potentials beyond Kr and otherwise no relativity.", "thermal_terms": "An ideal gas at 1 bar, of rigid rotors with PBE0-D3(BJ)'s unscaled harmonic vibrations. The entropy of modes under about 100 cm⁻¹ is damped by Grimme's formula. Only one conformer counts, so entropies and free energies of floppy molecules are rough. All the methods share these terms, and the spin–orbit shift.", "charges_and_bond_orders": "Intrinsic charges and spin populations come from our DFT code's own form of intrinsic atomic orbitals, and bond orders are Wiberg–Mayer indices in similar orbitals.", "spin_orbit_coupling": "Only degenerate radicals' first-order lowering is counted, from their PBE0 orbitals, or for a free atom from our DFT code's built-in PBE atom."}, "check_against_measurements": "On 30 measured transition metals' bond enthalpies (nearly all to F, Cl or methyl, and none of them to Zr or Hf), ωB97M-V is off by a mean of 18 kJ/mol (4.8%), and passes the marks that were set beforehand. Its changes between like molecules are 23% off, and 47 of the 49 clear ones have the right sign. The other methods' mean errors are PBE0-D3(BJ) 3.7%, r²SCAN-D4 6.2%, ωB97M(2) 5.3%, CCSD(T) 3.8% on 25. CCSD(T)'s leaves out 1 case with a free Cu atom or opposed spins, withheld by a rule made after this check showed that such values can be far off.", "check_of_the_search": "Of 139 random reactions that were searched again, with 2.5 times the effort and other random starts, 0 of 263 species and 2 of 32 saddles came out over 4 kJ/mol lower. The largest fall in a barrier was 41 kJ/mol (13%). The reaction enthalpies moved by a mean of 0.1 kJ/mol (0.04%). That leaves out 1 whose repeat hadn't ended.", "doubts": ["Some of these results are doubtful; see the notes after them."], "products_less_reactants": {"enthalpy_at_298_K_kJ_per_mol": {"ωB97M-V": 220.4, "PBE0-D3(BJ)": 228.6, "r²SCAN-D4": 240.5, "ωB97M(2)": 241.9, "CCSD(T)": 245.8, "ωB97M-V in PySCF": 217.3}, "agreement": "The 6 values agree on its sign. They span 28 kJ/mol, or 13% of ωB97M-V's.", "its_parts_kJ_per_mol": {"ωB97M-V electronic energy": 228.5, "spin–orbit shift": 0.0, "PBE0-D3(BJ) zero-point energy": -9.9, "heating to 298 K": 1.8}, "PBE0-D3(BJ)_entropy_at_298_K_J_per_mol_K": 196, "ωB97M-V_Gibbs_energy_at_1_bar_kJ_per_mol": {"298 K": 162, "500 K": 121, "700 K": 81}, "D3(BJ)_dispersion's_part_of_PBE0's_value_kJ_per_mol": 23.8}, "the_broken_bond_in_PBE0-D3(BJ)": {"ligand": "CH2SiMe3", "distances_Å": {"Ti–C": 1.994}, "bond_order": 0.98, "relaxed_force_constant_N_per_m": 220, "ligand's_intrinsic_charge_e": -0.19, "ligand's_Bader_charge_e": -0.3, "electronic_energy_to_part_the_unrelaxed_fragments_kJ_per_mol": 289, "their_relaxation_afterwards_kJ_per_mol": {"the rest": -18, "the ligand": -34}}, "ceilings_on_the_rate": {"method": "A rough ceiling, as no path was searched: the equilibrium constant, times the rate at which the two products would rejoin if every collision of hard spheres 5 Å across did so, and at most kT/h. A barrier to rejoining, a change of spin or the need to line up makes the real rate lower, perhaps by powers of ten. It's the forward rate alone, in the high-pressure limit, so a small molecule at a reactor's pressure can be far slower, and a surface far faster. The rates aren't checked against measurements, and an error of 10 kJ/mol changes one 8-fold at 300 °C. The methods share their entropies, whose error can be tenfold too, and isn't in the spread.", "200 °C": {"log10_of_the_rate_per_s": {"ωB97M-V": -4.3, "PBE0-D3(BJ)": -5.2, "r²SCAN-D4": -6.5, "ωB97M(2)": -6.7, "CCSD(T)": -7.1}, "spread_across_methods_in_powers_of_ten": 2.8, "in_ωB97M-V": {"set_by": "the products' parting", "ΔH_kJ_per_mol": 219, "log10_of_the_prefactor_of_exp(−ΔH/RT)_per_s": 19.9}}, "300 °C": {"log10_of_the_rate_per_s": {"ωB97M-V": -0.1, "PBE0-D3(BJ)": -0.8, "r²SCAN-D4": -1.9, "ωB97M(2)": -2.0, "CCSD(T)": -2.4}, "spread_across_methods_in_powers_of_ten": 2.3, "in_ωB97M-V": {"set_by": "the products' parting", "ΔH_kJ_per_mol": 218, "log10_of_the_prefactor_of_exp(−ΔH/RT)_per_s": 19.8}}, "400 °C": {"log10_of_the_rate_per_s": {"ωB97M-V": 2.9, "PBE0-D3(BJ)": 2.3, "r²SCAN-D4": 1.3, "ωB97M(2)": 1.2, "CCSD(T)": 0.9}, "spread_across_methods_in_powers_of_ten": 2.0, "in_ωB97M-V": {"set_by": "the products' parting", "ΔH_kJ_per_mol": 216, "log10_of_the_prefactor_of_exp(−ΔH/RT)_per_s": 19.7}}}, "species": [{"species": "Ti(CH2SiMe3)Cl3", "name": "trichloro(trimethylsilylmethyl)titanium", "formula": "C4H11Cl3SiTi", "spin": "singlet", "starts_relaxed": {"by the learned potential": 24, "by DFT, until clearly higher": 2}, "in_PBE0-D3(BJ)": {"bonds_to_the_centre": [{"ligand": "CH2SiMe3", "count": 1, "distances_Å": {"Ti–C": 1.994}, "bond_order": 0.98, "relaxed_force_constant_N_per_m": 220, "ligand's_intrinsic_charge_e": -0.19}, {"ligand": "Cl", "count": 3, "distances_Å": {"Ti–Cl": 2.184}, "bond_order": 1.01, "relaxed_force_constant_N_per_m": 246, "ligand's_intrinsic_charge_e": -0.35}], "angles_degrees": {"C–Ti–Cl": [106], "Cl–Ti–Cl": [112, 113]}, "centre's_charge_e": {"intrinsic": 1.24, "Bader": 2.01}, "dipole_moment_D": 2.54, "highest_filled_level_eV": -8.22, "orbital_gap_eV": 5.32, "zero_point_energy_kJ_per_mol": 370.0, "entropy_at_298_K_J_per_mol_K": 526, "strongest_harmonic_infrared_bands_[cm⁻¹,km/mol]": [[487, 108], [525, 178], [694, 85], [864, 188], [926, 188]], "atoms_Å": "Ti 0.000 0.000 0.000; C -2.670 -1.422 -2.932; Si -1.225 -0.251 -3.119; C 0.342 -1.201 -3.493; C -1.555 0.967 -4.504; C -1.057 0.745 -1.517; H -2.513 -2.120 -2.108; H -3.597 -0.877 -2.744; H -2.805 -2.007 -3.845; H 0.237 -1.721 -4.449; H 1.206 -0.537 -3.564; H 0.557 -1.950 -2.729; H -0.721 1.662 -4.622; H -1.690 0.442 -5.453; H -2.457 1.551 -4.311; H -2.050 0.950 -1.095; H -0.558 1.706 -1.703; Cl -0.474 1.241 1.734; Cl 2.099 0.170 -0.579; Cl -0.666 -2.065 0.257"}}, {"species": "TiCl3", "name": "titanium trichloride", "formula": "Cl3Ti", "spin": "doublet", "⟨S²⟩_in_ωB97M-V": 0.753, "starts_relaxed": {"by the learned potential": 16, "by DFT, until clearly higher": 5}, "in_PBE0-D3(BJ)": {"bonds_to_the_centre": [{"ligand": "Cl", "count": 3, "distances_Å": {"Ti–Cl": 2.19}, "bond_order": 0.99, "relaxed_force_constant_N_per_m": 248, "ligand's_intrinsic_charge_e": -0.4}], "angles_degrees": {"Cl–Ti–Cl": [120]}, "centre's_charge_e": {"intrinsic": 1.18, "Bader": 1.81}, "centre's_intrinsic_spin_population": 1.08, "dipole_moment_D": 0.0, "highest_filled_level_eV": -7.67, "orbital_gap_eV": 4.49, "zero_point_energy_kJ_per_mol": 9.9, "entropy_at_298_K_J_per_mol_K": 333, "strongest_harmonic_infrared_bands_[cm⁻¹,km/mol]": [[503, 340]], "atoms_Å": "Ti 0.000 0.000 0.000; Cl 0.498 -2.129 0.122; Cl -1.982 0.623 -0.694; Cl 1.484 1.506 0.572"}}, {"species": "CH2SiMe3", "name": "trimethylsilylmethyl radical", "formula": "C4H11Si", "smiles": "[CH2][Si](C)(C)C", "spin": "doublet", "⟨S²⟩_in_ωB97M-V": 0.753}], "notes_on_the_results": {"doubts": ["ωB97M-V's reaction energy is 25 kJ/mol below CCSD(T)'s 254 (both electronic), so the main value is unsure."]}, "run_times": ["search over shapes, conformers and spins, with the learned potential OrbMol-v2, 3 runs (4 to 20 atoms): 17 to 122 s each on 4 vCPUs (AMD EPYC).", "PBE0-D3(BJ) relaxations and vibrations, in our DFT code (20 atoms): 385 s on 8 vCPUs (AMD EPYC).", "single points in four functionals, with PBE0's charges and bond orders, in our DFT code (20 atoms): 260 s on 8 vCPUs (AMD EPYC).", "PBE0-D3(BJ) relaxations and vibrations, in our DFT code, 2 runs (4 to 16 atoms): 125 to 280 s each on 4 vCPUs (AMD EPYC).", "single points in four functionals, with PBE0's charges and bond orders, in our DFT code, 2 runs (4 to 16 atoms): 59 to 114 s each on 4 vCPUs (AMD EPYC).", "CCSD(T) in a triple-zeta basis, and MP2 in a quadruple-zeta one, in our DFT code (20 atoms): 697 s on 32 vCPUs (AMD EPYC).", "CCSD(T) in a triple-zeta basis, and MP2 in a quadruple-zeta one, in our DFT code (4 atoms): 104 s on 8 vCPUs (AMD EPYC).", "CCSD(T) in a triple-zeta basis, and MP2 in a quadruple-zeta one, in our DFT code (16 atoms): 222 s on 16 vCPUs (AMD EPYC).", "PBE0-D3(BJ) single points of the two unrelaxed fragments, in our DFT code (4 atoms): 11 s on 8 vCPUs (AMD EPYC)."]}